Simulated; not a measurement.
{"formula": "CaS", "space_group": "Fm-3m", "property": "relaxed structure and ground state", "method": {"name": "PBEsol", "program": "VASP 6.6.1", "in_general": "The crystal is relaxed with density functional theory in VASP, a plane-wave PAW code, using PBEsol, a GGA functional, with spin. DFT starts from a learned potential's guess (PET-MAD or PET-OMat) where that lies near the starting structure, and from the starting structure too where the guess goes far. A few collinear magnetic orders are tried wherever a moment survives, and the relaxation keeps the starting symmetry unless such an order lowers it. All this is at 0 K, for perfectly ordered crystals, without zero-point energy, spin–orbit coupling, a Hubbard U or long-range dispersion forces. VASP gives the energies, forces and stresses, and our own optimiser moves the atoms and the cell, with the stress corrected for the finite cutoff."}, "structure": {"cell": {"a": 5.628}, "sites": [["Ca", "4a", 0, 0, 0], ["S", "4b", 0.5, 0.5, 0.5]], "relaxed_in": "PBEsol", "starting_structure": "a measured one from the Crystallography Open Database", "before_relaxation": {"space_group": "Fm-3m", "cell": {"a": 5.69}, "sites": [["Ca", "4a", 0, 0, 0], ["S", "4b", 0.5, 0.5, 0.5]]}}, "values": {"volume_Å3_per_atom": 22.29, "density_g_per_cm3": 2.69, "formation_energy_eV_per_atom": -2.214, "band_gap_eV": 2.15, "least_direct_gap_eV": 3.0, "magnetic_order": "none"}, "measured": ["Measured at an unlisted temperature: a = 5.690 Å (Wyckoff, Crystal Structures, volume 1, 1963; COD 9008606). The relaxed volume is 3.2% smaller."], "notes_on_the_results": {"notes": ["Relaxed CaS: space group Fm-3m, 2 atoms in the primitive cell, 22.29 Å³ per atom, 2.69 g/cm³", "Neighbours: Ca has 6 S at 2.81 Å [CaS₆ octahedron]. S has 6 Ca at 2.81 Å. The shortest Ca–Ca distance is 3.98 Å.", "Formation energy: −2.214 eV per atom, from fcc Ca (space group Fm-3m) and orthorhombic S₈ (space group Fddd).", "Magnetism: no moments survive from a start with parallel spins.", "Band gap (PBEsol): 2.15 eV, indirect, from Γ to X. The least direct gap is 3.00 eV, at X."]}, "run_times": {"this_calculation": ["VASP, PBEsol single point, 2 runs (2 atoms): 5 s (432 k-points) and 8 s (5×5×5 k-mesh, spin-polarised, light settings) on 16 vCPUs.", "The learned potential PET-OMat, finite-difference Hessian to precondition DFT's relaxation (2 atoms): 13 s on 4 vCPUs (AMD EPYC).", "VASP, PBEsol relaxation (2 atoms, 5×5×5 k-mesh, 3 steps): 12 s on 16 vCPUs (AMD EPYC).", "VASP, PBEsol single point with band energies (2 atoms, 6×6×6 k-mesh, bands at 80 k-points): 14 s on 16 vCPUs (AMD EPYC).", "Together these used 11 vCPU-minutes."]}}